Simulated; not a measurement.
{"formula": "CuNi2O4", "space_group": "Fd-3m", "property": "optical response and colour of a metal", "method": {"name": "r²SCAN+U (U = 2.4 eV on Ni)", "program": "dft", "known_error": "In our tests on 21 metals, its reflectance near 633 nm missed the measured one by 4 percentage points in the median, but by 19 to 28 in copper, TiN and AuAl₂, and in an earlier test by 38 in VN."}, "notes": ["The spectrum is that of independent particles, without local fields or spin–orbit coupling. The free electrons' damping isn't calculated, but taken as 0.1 eV. The transitions between bands are smeared by 0.1 eV, and their lifetimes, which would smooth peaks and dips, are left out.", "A reflectance is a flat surface's at normal incidence, and the colour is that of its mirror reflection in daylight. They and ε are means over polarisations. The film is free-standing and has that mean ε, and the sunlight is AM1.5G. The sphere is far smaller than the wavelength, and a value for a range is a mean over photon energy. The dip is the lowest clear local minimum from 390 to 750 nm, and its place is only rough.", "These are the figures of the magnetic order that is given, and can change much with that order. The plasma energy and colour can be far off if the moments are false.", "The lowest plasmon is taken as the first energy at which ε₁ rises through zero with an ε₂ under 2, or under 5 if that zero is sharp.", "The remaining notes are on the crystal's structure and ground state.", "r²SCAN binds monovalent Cu in oxides too weakly against divalent Cu and the metal, by about 0.1 eV for each Cu atom in our test against measurement. So it makes Cu₂O unstable against CuO and Cu, though the real one is stable.", "r²SCAN+U can choose the wrong magnetic order, or give one to a crystal that really has none."], "caution": "The crystal's structure or ground state is in some doubt; see the notes after the results.", "structure": {"origin_choice": 2, "cell": {"a": 8.162}, "sites": [["Cu", "8a", 0.125, 0.125, 0.125], ["Ni", "16d", 0.5, 0.5, 0.5], ["O", "32e", 0.2602, 0.2602, 0.2602]], "relaxed_in": "r²SCAN+U (U = 2.4 eV on Ni)", "starting_structure": "a calculated one from the Materials Project"}, "values": {"unscreened_plasma_energy_of_free_electrons_eV": 2.3, "lowest_plasmon_eV": null, "interband_onset_eV": null, "reflectance_percent": {"450 nm": 26, "550 nm": 23, "633 nm": 40, "650 nm": 42}, "permittivity_at_633_nm": {"ε1": -1.7, "ε2": 4.1}, "dip_in_reflectance": {"wavelength_nm": 490, "reflectance_percent": 17}, "interband_ε2": {"0.5 eV": 38, "0.75 eV": 26, "1 eV": 13, "1.25 eV": 8.2, "1.5 eV": 8.1, "2 eV": 3.9, "3 eV": 4.6, "5 eV": 2.4}, "plasmonic_quality_−ε1/ε2_at_633_nm": 0.41, "colour_CIELAB": {"L*": 57, "a*": 19, "b*": 4, "C*": 19}, "sunlight_absorbed_by_an_opaque_piece_percent": 53, "daylight_through_a_10_nm_film_percent": 69, "absorption_of_a_small_sphere_in_water_um2_per_um3": {"400 to 700 nm": 30, "700 to 1350 nm": 16}, "mean_interband_ε2_from_800_to_2500_nm": 16}, "ground_state": {"method": "r²SCAN+U", "program": "dft", "energy_above_hull_meV_per_atom": 28, "magnetic_order": "ferrimagnetic"}, "notes_on_the_results": {"notes": ["The DFT code chose how many empty bands to sum for the spectrum, and its ε₁ includes the higher ones' part at each photon energy. The spectrum's run starts from the saved density of an earlier SCF, which was checked to have the ground state's energy and moments. That SCF may have taken several tries, with other starts or solvers. Those count in the run's time, but not in its input, iterations or warnings.", "The mean ε₁ first rises through zero at 2.18 eV, but with an ε₂ of 3.4 that is too damped to count as a plasmon. With such a loss a zero counts only if its width is under a fifth of its energy, and this one's width is 0.97 eV. The mean ε has no plasmon up to 24 eV.", "Up to 8 eV, the mean ε₂ of the transitions between bands has local peaks of 5.2 at 2.8 eV, 5.9 at 4.0 eV, 2.5 at 5.7 eV and 2.2 at 7.7 eV. It is already over 1 at 0.3 eV, the lowest energy that is looked at, so no onset is given.", "Between 0.5 and 5 eV, a small sphere of it in water absorbs with its most prominent peak at 4.80 eV, where its cross-section for each volume is 73 μm² per μm³ and ε is −0.03 + 3.1i. The sphere's plasmon needs ε₁ near −3.5 and a small ε₂.", "The remaining notes are on the crystal's structure and ground state.", "The crystal comes out as a metal with its U, which suits insulators: a U favours moments, and an order of charges or orbitals that would open a gap can be missed."]}, "run_times": {"this_property": ["r²SCAN+U single point with independent-particle optics (14 atoms, 9×9×9 k-mesh, k·p interpolation between the k-points, spin-polarised): 8.9 min on 16 vCPUs (Intel Xeon)."]}}